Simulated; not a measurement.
{"formula": "MgCuP", "space_group": "Pnma", "property": "doping limits", "method": {"name": "r²SCAN supercells of the charged native defects, at one k-point, corrected for their size, and set against HSE06's band edges", "program": "VASP 6.6.1, with our DFT code for the band edges and the permittivity, and pydefect 0.10.1 for the correction", "known_error": "Where two crystals' limits differed by 0.75 eV or more, the one with the lower value had reached the higher measured carrier density in 26 of 26 p-type pairs, mostly against three oxides, and 36 of 47 n-type ones, and in wide gaps the limits can be too hopeful by 0.7 eV or more."}, "notes": ["The limits are from vacancies of Mg, Cu and P; interstitial Mg, Cu and P; the antisites P on Mg, P on Cu, Mg on P, Mg on Cu, Cu on P and Cu on Mg. Net charges are in brackets, with any spin. With its electrons paired, each is taken at its usual charges, or, if it has none, at growing charges of both signs, up to one that is too great for it, and beyond 4 only as far as its ions' full charges lead. Unpaired electrons are tried where one of those states has a level for them. A listed state needn't be the defect's stable one anywhere in the gap, and at a high charge may include carriers that the host traps beside it. The supercell has 48 atoms, and its images lie 9.6 Å apart. There, at one mean-value k-point, away from Γ, VASP relaxed 72 defect structures with PBEsol, and then, with r²SCAN, each defect's best at each charge that it held. A relaxation stops, often at its first step in the second functional, once it is predicted to gain under 4 meV more in the first or 8 meV in the second, and that gain is counted. One that runs out of steps may have up to 50 meV left. The size correction (after Kumagai and Oba) uses a static permittivity of 20 to 23 by axis.", "A limit is the Fermi level at which the first of these native defects costs nothing, and says nothing of whether a dopant dissolves or is shallow."], "caution": "The crystal's structure or ground state is in some doubt; see the notes after the results.", "structure": {"cell": {"a": 6.494, "b": 3.824, "c": 7.089}, "sites": [["Mg", "4c", 0.0311, 0.25, 0.1802], ["Cu", "4c", 0.1253, 0.25, 0.5615], ["P", "4c", 0.2537, 0.25, 0.8785]], "relaxed_in": "r²SCAN", "starting_structure": "a calculated one from the Materials Project"}, "values": {"host_band_gap_eV": 0.49, "p_type_limit_above_valence_band_eV": -0.99, "n_type_limit_below_conduction_band_eV": 0.04, "growth_for_these_limits": "the best for each doping"}, "ground_state": {"method": "r²SCAN", "program": "our DFT code", "energy_above_hull_meV_per_atom": 0, "magnetic_order": "none"}, "notes_on_the_results": {"notes": ["Aligned by the mean electrostatic potential, HSE06's valence-band top lies 0.41 eV below r²SCAN's, and its conduction-band bottom 0.12 eV below r²SCAN's, whose gap is 0.21 eV with the supercell's settings. The chemical potentials are bounded by the crystal's competing phases, calculated in our DFT code with r²SCAN at 0 K. Any lower form of its own formula is ignored.", "p-type limit: −0.99 eV, counted from the valence-band top into the gap, and so inside the band. Only with the Fermi level there would Mg on Cu (+) cost nothing. This is in the growth that favours p-type doping most, with chemical potentials, counted from the elements at 0 K, of −1.24 eV for Mg, −0.08 eV for Cu and −0.22 eV for P, in equilibrium with solid Cu₂P from Alexandria and solid CuP₂ from the Materials Project. The limit depends on how stable solid Cu₂P really is, for which only a predicted structure was used.", "In that growth, with the Fermi level at the valence-band top, the formation energies, in the order in which the donors would pin it, are 0.99 eV for Mg on Cu (+), 3.09 eV for Cu on P (2+), 5.63 eV for Mg on P (3+), 1.89 eV for interstitial Cu (+), 3.98 eV for P on Cu (2+), 2.25 eV for P on Mg (+), 4.52 eV for interstitial Mg (2+), 2.33 eV for the P vacancy (+), 4.92 eV for Mg on P (2+, spin 1/2), 2.60 eV for Cu on P (+, spin 1/2), 3.18 eV for P on Cu (+, spin 1/2), 4.07 eV for interstitial P (+) and 4.48 eV for Mg on P (+). Where a defect costs more at a greater charge, by these energies it never takes that charge with the Fermi level in the gap. Mg on Cu (+) has 4 P at 2.44 to 2.51 Å, 2 Cu at 2.74 Å and 3 Mg at 2.90 to 2.99 Å, where Cu had 4 P at 2.40 to 2.45 Å, 2 Cu at 2.66 Å and 3 Mg at 2.77 to 2.84 Å.", "n-type limit: 0.04 eV, counted from the conduction-band bottom into the gap. With the Fermi level there, the Cu vacancy (−) costs nothing. By HSE06's edges that is too near the edge to tell whether n-type doping is hindered. This is in the growth that favours n-type doping most, with chemical potentials, counted from the elements at 0 K, of −1.17 eV for Mg, 0.00 eV for Cu and −0.37 eV for P, in equilibrium with elemental Cu and solid Cu₂P from Alexandria.", "In that growth, with the Fermi level at the conduction-band bottom, the formation energies, in the order in which the acceptors would pin it, are −0.04 eV for the Cu vacancy (−), 0.03 eV for the Mg vacancy (2−), 0.30 eV for Cu on Mg (−), 3.08 eV for Cu on P (3−, spin 1/2), 2.45 eV for Cu on P (2−), 5.81 eV for Mg on P (3−), 2.27 eV for Cu on P (−, spin 1/2), 5.09 eV for Mg on P (2−, spin 1/2), 2.79 eV for the P vacancy (−), 2.99 eV for interstitial P (−) and 4.69 eV for Mg on P (−). Where a defect costs more at a greater charge, by these energies it never takes that charge with the Fermi level in the gap. Around the Cu vacancy (−), its 4 nearest P (at first 2.40 to 2.45 Å away) move by under 0.05 Å on average, its 2 nearest Cu (at first 2.66 Å away) move by under 0.05 Å on average, and its 3 nearest Mg (at first 2.77 to 2.84 Å away) move about 0.1 Å inwards.", "The P vacancy (3+), the P vacancy (2+), interstitial P (3+), interstitial P (2+), P on Mg (3+), P on Mg (2+), P on Cu (4+), P on Cu (3+), Mg on P (5+), Mg on P (4+), Cu on P (4+) and Cu on P (3+) are left out, since each doesn't hold that charge here, and takes electrons from the valence band or from distant atoms. The P vacancy (3−), the P vacancy (2−), interstitial P (3−), interstitial P (2−) and Cu on P (4−) are left out, since each doesn't hold that charge here, and gives electrons to the conduction band or to distant atoms. Whether a defect holds a charge was tested only in PBEsol or r²SCAN, so a state that is left out might be held with the Fermi level between r²SCAN's band edge and HSE06's. The p-type limit lies beyond r²SCAN's own band edge, so such a state could pin the Fermi level sooner. A hole or an electron in a wide orbital that is made of a band's own states is taken to move with that band's edge from r²SCAN to HSE06. The formation energies above include that change, which is 0.81 eV for interstitial P (+), 0.81 eV for P on Cu (2+), 0.41 eV for P on Cu (+, spin 1/2), 0.81 eV for Mg on P (3+), 0.41 eV for Mg on P (2+, spin 1/2), 0.81 eV for Cu on P (2+), 0.41 eV for Cu on P (+, spin 1/2), −0.24 eV for the P vacancy (−), −0.24 eV for Mg on P (−), −0.48 eV for Mg on P (3−), −0.36 eV for Mg on P (2−, spin 1/2), −0.24 eV for Cu on P (2−) and −0.36 eV for Cu on P (3−, spin 1/2). Far inside a band, a charge state that wasn't calculated can form first. So may one that the defect doesn't hold at the band's edge. Such a limit can therefore be too hopeful, by up to about 1 eV.", "The remaining notes are on the crystal's structure and ground state.", "In r²SCAN, a gap as narrow as this crystal's is often half the real one, or less."]}, "run_times": {"this_property": ["Our DFT code, r²SCAN single point (12 atoms, 54 k-points): 8 s on 4 vCPUs (AMD EPYC).", "Our DFT code, HSE06 single point with band energies (12 atoms, 108 k-points, bands at 3 k-points): 89 s on 16 vCPUs (AMD EPYC).", "Our DFT code, r²SCAN single point with band energies (12 atoms, 108 k-points, bands at 4 k-points): 9 s on 4 vCPUs (AMD EPYC).", "Our DFT code, r²SCAN DFPT Γ-point phonons, permittivity and Born charges with their ground state (12 atoms, 128 k-points, 432-point k-mesh for the density and further k-points of its own for the field's response): 1.9 min on 16 vCPUs (AMD EPYC).", "pydefect, finite-size charge corrections, 98 runs: 2 to 3 s each on 4 vCPUs, summing to 4.1 min.", "Its runs, timed or not, include those on the perfect crystal, and any on an element, but not those behind its hull of competing phases."]}}